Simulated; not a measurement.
{"formula": "Ru2CrGa", "space_group": "Fm-3m", "property": "magnetocrystalline anisotropy and orbital moments", "method": {"name": "r²SCAN with spin–orbit coupling, in the projected form, by second variation, summed by tetrahedra", "program": "dft", "known_error": "On 20 ferromagnetic metals in our tests, given their measured structures and orders, it had the measured easy direction for 16 and the anisotropy constant within a factor of two for 10, but another order can reverse its sign. r²SCAN has no unique form for spins that can tilt. On 60 random magnets with small cells, in the DFT code but with smearing, older PAW data and coarser k-meshes, the spin–orbit part in its multicollinear form, which we trust less, differed from the projected form's by a median of 21%, and had the other sign for 6. In the projected form, second variation came within 10% of self-consistent runs for 56 of the 58 of those that had both."}, "notes": ["The anisotropy is for 0 K, and includes the dipolar energy. We haven't tested the orbital moments against measurements.", "The remaining notes are on the crystal's structure and ground state.", "r²SCAN can give a metal moments that are too large, or that the real one lacks, and can choose the wrong order."], "caution": "The crystal's structure or ground state is in some doubt; see the notes after the results.", "values": {"anisotropy_constant_MJ_per_m3": 2.66, "anisotropy_energy_meV_per_magnetic_atom": 0.88, "easy_axis": "c", "direction_is_clear_of_the_k_point_error": true, "orbital_moments_μB": {"spins along c": {"Cr": 0.003}, "spins along a": {"Cr": -0.004}}}, "structure": {"cell": {"a": 5.96}, "sites": [["Ru", "8c", 0.25, 0.25, 0.25], ["Cr", "4a", 0, 0, 0], ["Ga", "4b", 0.5, 0.5, 0.5]], "relaxed_in": "r²SCAN", "starting_structure": "a calculated one from the Open Quantum Materials Database"}, "ground_state": {"method": "r²SCAN", "program": "dft", "energy_above_hull_meV_per_atom": 0, "magnetic_order": "antiferromagnetic"}, "notes_on_the_results": {"notes": ["In the calculated order, spins are opposed in 2/3 of the Cr–Cr pairs at 4.21 Å and in none at 5.96 Å. The real crystal's pattern can be another.", "Spin–orbit coupling is added to the collinear state by second variation. In r²SCAN the spin moments within atomic spheres are Cr ±1.94 μB.", "The easy axis is c. Spins at right angles to it, along a, cost 0.88 meV per magnetic atom more, so K = 2.66 MJ/m³, to within about 0.50 from the k-points and how they are summed. The order has less symmetry than the crystal, and this is for the domain whose spins are reversed by the shortest step along [011] and kept by that along [110].", "In meV per magnetic atom, the energy along a less that along c is made of +0.56 from spin–orbit coupling in second variation with smearing, +0.33 from removing the smearing and −0.01 from the dipolar fields between the atoms (without a sample's shape). Half the change in each element's spin–orbit energy is Ru +0.69, Cr −0.12, Ga −0.06. That splits what two elements cause together equally between them, and would add up to the first part if second order were exact. The shares leave out what removing the smearing adds, so they are at best a rough guide to which element causes the anisotropy.", "Orbital moments are means over a site's atoms, projected on orthogonalised (Löwdin) atomic orbitals, in second variation, and positive where parallel to the atom's spin.", "The dipolar part is summed over the spin density of the run without spin–orbit coupling. It leaves out each atom's field on itself, taking an atom to be all the points that lie nearest to it.", "In its projected form, r²SCAN sees the spin density only along the direction that is being tested, so a tilt of the spins away from that direction has no exchange field.", "The finest k-mesh has 15,309 points. The directions' energies are summed on it by tetrahedra, which have no smearing but converge more slowly with the k-mesh. The density, the spin and orbital moments and the elements' shares have a Gaussian smearing of 0.1 eV. The PAW data and the cutoff, of 528 eV, are the defaults of the DFT code.", "The remaining notes are on the crystal's structure and ground state.", "In its magnetic order, a distortion strains the crystal by up to 0.3%, which is averaged out in the structure that is given."]}, "run_times": {"this_property": ["r²SCAN single point (8 atoms, 567 k-points, spin-polarised): 47 s on 4 vCPUs (Intel Xeon).", "NumPy and SciPy, dipolar sum over the spin density: 6 s on 4 vCPUs (Intel Xeon).", "r²SCAN single point with force-theorem magnetic anisotropy, continued from the converged state, 2 runs (8 atoms, 567 k-points, spin-polarised): 7.7 min (4,536-point k-mesh for the non-self-consistent bands) and 17 min (15,309-point k-mesh for the non-self-consistent bands) on 4 vCPUs (Intel Xeon).", "Together these used 1.7 vCPU-hours."]}}